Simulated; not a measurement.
{"formula": "Ca5Pd6In", "space_group": "Immm", "property": "Bader charges", "method": {"name": "r²SCAN, with Bader's analysis of the density", "program": "our DFT code", "known_error": "In our tests on over 100 crystals, our DFT code's and VASP's mean charges of an element differed by 0.01 e in the median, and by about 0.3 e at most, in perchlorates, where our DFT code's match a calculation with all the electrons."}, "notes": ["Sites are numbered by element in the order of the structure's list, and are given only where an element's atoms differ by 0.05 e or more.", "A Bader charge is not an oxidation state: in a salt it's usually smaller, and in an alloy it also counts how the atoms share the space.", "Our own script averages the atoms' charges, and gives any maximum of the density on a bond between two like atoms of a non-metal or metalloid to those atoms.", "Electrons between the atoms, as in an electride, count as an atom's unless the density has a maximum there."], "values": {"mean_charges_e": {"Ca": 1.33, "Pd": -1.18, "In": 0.42}, "charges_of_unlike_sites_e": {"Pd1": -1.06, "Pd2": -1.24}, "mean_basin_volumes_Å3": {"Ca": 13.3, "Pd": 27.2, "In": 19.0}}, "structure": {"cell": {"a": 4.903, "b": 6.89, "c": 14.71}, "sites": [["Ca", "2a", 0, 0, 0], ["Ca", "4i", 0, 0, 0.3335], ["Ca", "4j", 0.5, 0, 0.1668], ["Pd", "4h", 0, 0.2297, 0.5], ["Pd", "8l", 0, 0.2634, 0.1576], ["In", "2d", 0.5, 0, 0.5]], "relaxed_in": "r²SCAN", "starting_structure": "a calculated one from the Alexandria database"}, "ground_state": {"method": "r²SCAN", "program": "our DFT code", "energy_above_hull_meV_per_atom": 64, "magnetic_order": "none"}, "run_times": {"this_property": ["Our DFT code, r²SCAN single point with Bader charges (12 atoms, 360 k-points): 10 s on 16 vCPUs (AMD EPYC)."]}}